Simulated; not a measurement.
{"series": "decomposition of an adsorbed fragment, as the site changes (reaction: SiH₃* → SiH₂* + H*; crystal: Ge; face: (001)-2×1; cover of the other sites: none; other atom's group: H)", "what_changes": "the site", "about": "These values are gathered from the members' own records, and the series may have further members that aren't given here. A pair of members is compared in the methods that have both. The methods disagree on it if two put it in opposite orders, each by more than any stated margin, and it's otherwise too close to tell if one is within that margin. Signs are counted likewise. A percentage is null where the mean size is within the margin. Agreement between methods doesn't show that they're right.", "quantities": [{"quantity": "the barrier from the lowest earlier minimum on the surface to the saddle, in eV", "methods_and_checks": ["Plane-wave PAW DFT on slabs in the DFT code, with no zero-point terms. A learned potential proposed the structures, r²SCAN+rVV10 converged them, and any other method is a single point on those. This sort of step missed our check against measurements. Against a barrier that we estimated from the measured lifetime of SiH₃ on Si(001) and an assumed prefactor, with zero-point terms added and the lowest of our mechanisms, r²SCAN+rVV10 was 0.34 eV too low (36% of its size). On the same structures the error was 0.34 eV (37%) in HSE06-D3(BJ), 0.53 eV (56%) in rev-vdW-DF2, 0.40 eV (43%) in RPBE. RPBE has no dispersion term, so can put a state that dispersion binds, as it does a large adsorbed molecule, far too high. The methods' agreement is therefore also counted without it."], "members": [{"member": "at neighbouring atoms of two dimers in one row (Ge–SiH₃ and Ge–H)", "note": "Its own record lists a doubt.", "r²SCAN+rVV10": 0.6, "HSE06-D3(BJ)": 0.62, "rev-vdW-DF2": 0.65, "RPBE": 0.76}, {"member": "at the two atoms of one dimer (Ge–SiH₃ and Ge–H)", "note": "Its own record lists a doubt.", "r²SCAN+rVV10": 1.3, "HSE06-D3(BJ)": 1.41, "rev-vdW-DF2": 1.37, "RPBE": 1.51}], "agreement": {"margin": 0.03, "all methods but RPBE": {"on_each_member's_sign": {"agree": 2, "disagree": 0}, "on_each_pair's_order": {"agree": 1, "disagree": 0}}, "all methods": {"on_each_member's_sign": {"agree": 2, "disagree": 0}, "on_each_pair's_order": {"agree": 1, "disagree": 0}}, "HSE06-D3(BJ) against r²SCAN+rVV10": {"on_each_member's_sign": {"agree": 2, "disagree": 0}, "on_each_pair's_order": {"agree": 1, "disagree": 0}, "mean_difference": 0.065, "mean_absolute_difference_as_percent_of_the_mean_size": 6.8, "mean_absolute_difference_in_changes_between_members_as_percent_of_their_mean_size": 12.9}, "rev-vdW-DF2 against r²SCAN+rVV10": {"on_each_member's_sign": {"agree": 2, "disagree": 0}, "on_each_pair's_order": {"agree": 1, "disagree": 0}, "mean_difference": 0.06, "mean_absolute_difference_as_percent_of_the_mean_size": 6.3, "mean_absolute_difference_in_changes_between_members_as_percent_of_their_mean_size": 2.9}, "RPBE against r²SCAN+rVV10": {"on_each_member's_sign": {"agree": 2, "disagree": 0}, "on_each_pair's_order": {"agree": 1, "disagree": 0}, "mean_difference": 0.185, "mean_absolute_difference_as_percent_of_the_mean_size": 19.5, "mean_absolute_difference_in_changes_between_members_as_percent_of_their_mean_size": 7.1}}}, {"quantity": "the largest rise on the whole way from the reactants to the products, any desorption included, in eV", "methods_and_checks": ["Plane-wave PAW DFT on slabs in the DFT code, with no zero-point terms. A learned potential proposed the structures, r²SCAN+rVV10 converged them, and any other method is a single point on those. This sort of step missed our check against measurements. Against a barrier that we estimated from the measured lifetime of SiH₃ on Si(001) and an assumed prefactor, with zero-point terms added and the lowest of our mechanisms, r²SCAN+rVV10 was 0.34 eV too low (36% of its size). On the same structures the error was 0.34 eV (37%) in HSE06-D3(BJ), 0.53 eV (56%) in rev-vdW-DF2, 0.40 eV (43%) in RPBE. RPBE has no dispersion term, so can put a state that dispersion binds, as it does a large adsorbed molecule, far too high. The methods' agreement is therefore also counted without it."], "members": [{"member": "at neighbouring atoms of two dimers in one row (Ge–SiH₃ and Ge–H)", "note": "Its own record lists a doubt.", "r²SCAN+rVV10": 0.6, "HSE06-D3(BJ)": 0.62, "rev-vdW-DF2": 0.65, "RPBE": 0.76}, {"member": "at the two atoms of one dimer (Ge–SiH₃ and Ge–H)", "note": "Its own record lists a doubt.", "r²SCAN+rVV10": 1.3, "HSE06-D3(BJ)": 1.41, "rev-vdW-DF2": 1.37, "RPBE": 1.51}], "agreement": {"margin": 0.03, "all methods but RPBE": {"on_each_member's_sign": {"agree": 2, "disagree": 0}, "on_each_pair's_order": {"agree": 1, "disagree": 0}}, "all methods": {"on_each_member's_sign": {"agree": 2, "disagree": 0}, "on_each_pair's_order": {"agree": 1, "disagree": 0}}, "HSE06-D3(BJ) against r²SCAN+rVV10": {"on_each_member's_sign": {"agree": 2, "disagree": 0}, "on_each_pair's_order": {"agree": 1, "disagree": 0}, "mean_difference": 0.065, "mean_absolute_difference_as_percent_of_the_mean_size": 6.8, "mean_absolute_difference_in_changes_between_members_as_percent_of_their_mean_size": 12.9}, "rev-vdW-DF2 against r²SCAN+rVV10": {"on_each_member's_sign": {"agree": 2, "disagree": 0}, "on_each_pair's_order": {"agree": 1, "disagree": 0}, "mean_difference": 0.06, "mean_absolute_difference_as_percent_of_the_mean_size": 6.3, "mean_absolute_difference_in_changes_between_members_as_percent_of_their_mean_size": 2.9}, "RPBE against r²SCAN+rVV10": {"on_each_member's_sign": {"agree": 2, "disagree": 0}, "on_each_pair's_order": {"agree": 1, "disagree": 0}, "mean_difference": 0.185, "mean_absolute_difference_as_percent_of_the_mean_size": 19.5, "mean_absolute_difference_in_changes_between_members_as_percent_of_their_mean_size": 7.1}}}, {"quantity": "the reaction energy, in eV", "methods_and_checks": ["Plane-wave PAW DFT on slabs in the DFT code, with no zero-point terms. A learned potential proposed the structures, r²SCAN+rVV10 converged them, and any other method is a single point on those. This sort of step missed our check against measurements. Against a barrier that we estimated from the measured lifetime of SiH₃ on Si(001) and an assumed prefactor, with zero-point terms added and the lowest of our mechanisms, r²SCAN+rVV10 was 0.34 eV too low (36% of its size). On the same structures the error was 0.34 eV (37%) in HSE06-D3(BJ), 0.53 eV (56%) in rev-vdW-DF2, 0.40 eV (43%) in RPBE. RPBE has no dispersion term, so can put a state that dispersion binds, as it does a large adsorbed molecule, far too high. The methods' agreement is therefore also counted without it."], "members": [{"member": "at neighbouring atoms of two dimers in one row (Ge–SiH₃ and Ge–H)", "note": "Its own record lists a doubt.", "r²SCAN+rVV10": -0.2, "HSE06-D3(BJ)": -0.14, "rev-vdW-DF2": 0.0, "RPBE": 0.09}, {"member": "at the two atoms of one dimer (Ge–SiH₃ and Ge–H)", "note": "Its own record lists a doubt.", "r²SCAN+rVV10": -0.24, "HSE06-D3(BJ)": -0.17, "rev-vdW-DF2": -0.04, "RPBE": 0.05}], "agreement": {"margin": 0.03, "all methods but RPBE": {"on_each_member's_sign": {"agree": 1, "disagree": 0, "too_close_to_tell": 1}, "on_each_pair's_order": {"agree": 0, "disagree": 0, "too_close_to_tell": 1}}, "all methods": {"on_each_member's_sign": {"agree": 0, "disagree": 2}, "on_each_pair's_order": {"agree": 0, "disagree": 0, "too_close_to_tell": 1}}, "HSE06-D3(BJ) against r²SCAN+rVV10": {"on_each_member's_sign": {"agree": 2, "disagree": 0}, "on_each_pair's_order": {"agree": 0, "disagree": 0, "too_close_to_tell": 1}, "mean_difference": 0.065, "mean_absolute_difference_as_percent_of_the_mean_size": 29.5, "mean_absolute_difference_in_changes_between_members_as_percent_of_their_mean_size": 25.0}, "rev-vdW-DF2 against r²SCAN+rVV10": {"on_each_member's_sign": {"agree": 1, "disagree": 0, "too_close_to_tell": 1}, "on_each_pair's_order": {"agree": 1, "disagree": 0}, "mean_difference": 0.2, "mean_absolute_difference_as_percent_of_the_mean_size": 90.9, "mean_absolute_difference_in_changes_between_members_as_percent_of_their_mean_size": 0.0}, "RPBE against r²SCAN+rVV10": {"on_each_member's_sign": {"agree": 0, "disagree": 2}, "on_each_pair's_order": {"agree": 1, "disagree": 0}, "mean_difference": 0.29, "mean_absolute_difference_as_percent_of_the_mean_size": 131.8, "mean_absolute_difference_in_changes_between_members_as_percent_of_their_mean_size": 0.0}}}]}